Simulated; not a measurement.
{"formula": "NaSbTeO6", "space_group": "P-31c", "property": "orbital make-up of the electronic states", "method": {"name": "r²SCAN, with Löwdin's projections of the states", "program": "our DFT code", "known_error": "In our tests on 61 crystals, our DFT code and VASP agreed within 0.05 eV on a centre and 1 point on a share nine times in ten, but another choice of orbitals often changes a share by 10 to 60% of itself, and typically moves a centre by 0.1 eV, or by 0.3 for an early metal's d and 0.7 for a metal's p."}, "notes": ["Our DFT code projects the states on free atoms' orbitals, made orthogonal by Löwdin's method, and our own script averages over energy, so counts and shares are approximate.", "A shell's centre is the mean energy of the middle 80% of its filled states, over all its element's atoms, and its marks are the means around their 10% and 90% points. Its count includes its share of the bonds, so a formally empty shell has one too.", "What a shell has below the lowest energy that is counted, as in the 2s bands of N, O and F, is left out, so its count can be short.", "Energies are from the valence-band top, and states are counted down to −12 eV, or −17 for Sb 5s and Te 5s. A shell may have gaps between its marks, so its centre is a mean and needn't be a level. Weight in a distant band can pull a mark far out, and the centre too.", "The shares of the highest filled and the lowest empty state are means over any states that are degenerate with them. Those within 0.3 eV can differ, since a flatter band nearby can outweigh that state.", "The rest of the states lies in shells that aren't named, such as most elements' outer s, or in no orbital, as between the atoms. At the lowest empty state it is so large that the named shells are a poor description. Most metals' empty p shells aren't projected on, so their neighbours' counts and shares take in part of that weight.", "These states are calculated without spin–orbit coupling, which would split Sb 5p and Te 5p.", "The remaining notes are on the crystal's structure and ground state.", "The gap in r²SCAN is typically 20 to 30% too narrow, by our tests."], "structure": {"cell": {"a": 5.219, "c": 10.25}, "sites": [["Na", "2b", 0, 0, 0], ["Sb", "2c", "1/3", "2/3", 0.25], ["Te", "2d", "2/3", "1/3", 0.25], ["O", "12i", 0.0085, 0.3787, 0.6443]], "relaxed_in": "r²SCAN", "starting_structure": "a calculated one from the Alexandria database"}, "values": {"filled_shells": {"Sb 5s": {"electrons_per_atom": 0.7, "centre_eV": -7.54, "lower_mark_eV": -9.9, "upper_mark_eV": -6.3}, "Sb 5p": {"electrons_per_atom": 1.1, "centre_eV": -4.08, "lower_mark_eV": -5.6, "upper_mark_eV": -2.4}, "Te 5s": {"electrons_per_atom": 0.7, "centre_eV": -9.18, "lower_mark_eV": -10.0, "upper_mark_eV": -7.2}, "Te 5p": {"electrons_per_atom": 1.3, "centre_eV": -4.77, "lower_mark_eV": -5.6, "upper_mark_eV": -3.3}, "O 2p": {"electrons_per_atom": 5.0, "centre_eV": -1.91, "lower_mark_eV": -5.4, "upper_mark_eV": -0.3}}, "shares_within_0.3_eV_of_the_valence_band_top_percent": {"O 2p": 98, "the rest": 2}, "shares_within_0.3_eV_of_the_conduction_band_bottom_percent": {"O 2p": 33, "Te 5s": 17, "Sb 5s": 14, "the rest": 36}, "shares_of_the_highest_filled_state_percent": {"O 2p": 98, "the rest": 2}, "shares_of_the_lowest_empty_state_percent": {"O 2p": 30, "Te 5s": 16, "Sb 5s": 14, "the rest": 40}}, "ground_state": {"method": "r²SCAN", "program": "our DFT code", "energy_above_hull_meV_per_atom": 0, "magnetic_order": "none"}, "run_times": {"this_property": ["Our DFT code, r²SCAN single point with density of states (18 atoms, 108 k-points, 864-point k-mesh for the density of states): 20 s on 16 vCPUs (Intel Xeon)."]}}